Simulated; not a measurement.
{"formula": "PdAuBi4", "space_group": "P2_1/c", "property": "orbital make-up of the electronic states", "method": {"name": "r²SCAN+rVV10, with Löwdin's projections of the states", "program": "our DFT code", "known_error": "In our tests on 61 crystals, our DFT code and VASP agreed within 0.05 eV on a centre and 1 point on a share nine times in ten, but another choice of orbitals often changes a share by 10 to 60% of itself, and typically moves a centre by 0.1 eV, or by 0.3 for an early metal's d and 0.7 for a metal's p."}, "notes": ["Our DFT code projects the states on free atoms' orbitals, made orthogonal by Löwdin's method, and our own script averages over energy, so counts and shares are approximate.", "A shell's centre is the mean energy of the middle 80% of its filled states, over all its element's atoms, and its marks are the means around their 10% and 90% points. Its count includes its share of the bonds, so a formally empty shell has one too.", "Energies are from the Fermi level, and states are counted down to −12 eV, or −17 for Bi 6s and Bi 6p. A shell may have gaps between its marks, so its centre is a mean and needn't be a level. Weight in a distant band can pull a mark far out, and the centre too.", "Densities of states are of both spins, and are converged to about 5%, except beside narrow peaks and in dips. Those at the Fermi level are averaged over about 0.1 eV, so beside a steep edge they take in its tail.", "The rest of the states lies in shells that aren't named, such as most elements' outer s, or in no orbital, as between the atoms. Most metals' empty p shells aren't projected on, so their neighbours' counts and shares take in part of that weight.", "These states are calculated without spin–orbit coupling, which would split Au 5d and Bi 6p."], "structure": {"cell": {"a": 6.831, "b": 6.836, "c": 6.833, "beta": 89.96}, "sites": [["Pd", "2a", 0, 0, 0], ["Au", "2d", 0.5, 0, 0.5], ["Bi", "4e", 0.1209, 0.133, 0.6335], ["Bi", "4e", 0.3639, 0.6253, 0.6243]], "relaxed_in": "r²SCAN+rVV10", "starting_structure": "a calculated one from the Alexandria database"}, "values": {"filled_shells": {"Pd 4d": {"electrons_per_atom": 9.3, "centre_eV": -3.46, "lower_mark_eV": -4.6, "upper_mark_eV": -2.2}, "Au 5d": {"electrons_per_atom": 9.6, "centre_eV": -5.11, "lower_mark_eV": -5.7, "upper_mark_eV": -3.9}, "Bi 6s": {"electrons_per_atom": 1.9, "centre_eV": -10.99, "lower_mark_eV": -12.4, "upper_mark_eV": -5.8}, "Bi 6p": {"electrons_per_atom": 3.2, "centre_eV": -2.9, "lower_mark_eV": -6.3, "upper_mark_eV": -0.6}}, "states_at_the_fermi_level_per_eV_per_atom": 0.52, "mean_states_per_eV_per_atom_in_ranges_from_the_fermi_level": {"−1.5 to 0 eV": 0.52, "−0.3 to 0 eV": 0.43, "0 to 0.3 eV": 0.51, "0 to 1.5 eV": 0.42}, "shares_at_the_fermi_level_percent": {"Bi 6p": 76, "Pd 4d": 7, "Bi 6s": 6, "Au 5d": 4, "the rest": 7}, "states_at_the_fermi_level_per_eV_per_atom_of_its_element": {"Pd 4d": 0.23, "Au 5d": 0.13, "Bi 6s": 0.047, "Bi 6p": 0.59}}, "ground_state": {"method": "r²SCAN+rVV10", "program": "our DFT code", "energy_above_hull_meV_per_atom": 18, "magnetic_order": "none"}, "notes_on_the_results": {"notes": ["Within 1.5 eV of the Fermi level the density of states, per eV and atom and averaged over about 0.1 eV, is highest (0.85) at −0.80 eV. It stays above half of that from −1.38 to −0.58 eV. Within 1.5 eV of the Fermi level it is lowest (0.33) at −0.30 eV."]}, "run_times": {"this_property": ["Our DFT code, r²SCAN+rVV10 single point with density of states (12 atoms, 5×5×5 k-mesh, 10×10×10 k-mesh for the density of states): 50 s on 16 vCPUs (AMD EPYC)."]}}